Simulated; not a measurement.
{"conductor": "Rh (fcc)", "boundary": "Σ9 (221)[1-10] symmetric tilt boundary", "disorientation_deg": 38.9, "guest": "Zn", "series": ["The resistance that guests add to the Σ9 (221)[1-10] symmetric tilt boundary of Rh (fcc)", "The resistance that Zn adds to conductors' grain boundaries"], "method": "Landauer transmission at zero bias between two semi-infinite perfect crystals, from plane-wave PAW DFT in our DFT code, in r²SCAN, PBEsol and LAK (the meta-GGA of Lebeda, Aschebrock and Kümmel), all on one structure. The junction's potential comes from a slab of 78 atoms, with about 15 Å or more of each crystal, k-points that span 38 Å or more, a Gaussian smearing of 0.1 eV and no search for lower electronic states. Each crystal's potential comes from a bulk run of its own. The plane waves fade out smoothly around 450 eV in r²SCAN, 360 eV in PBEsol and 570 eV in LAK. The conductance per area, G, is averaged over the electrons' energies at 300 K, with the atoms at rest, and is summed over 719 inequivalent k-points in r²SCAN, which the program refined. With G₁ and G₂ the perfect crystals' ballistic conductances, the specific resistance is 1/G − (1/G₁ + 1/G₂)/2, a formula that takes the arriving electrons' directions to be randomised. 1 fΩ m² is 10⁻¹⁵ Ω m². Those sizes and methods are of the cell with 4.62 guests per nm². The clean boundary has the same cutoffs, in its own repeat.", "structure_found_by": "The clean boundary is flat, ordered and at 0 K. 1,850 trials on interatomic potentials, ranked by the learned potential PET-MAD, proposed its forms. r²SCAN relaxed the best in a periodic bicrystal, whose boundaries are about 12 Å apart, and this is the lowest that ended soundly, or the simplest that ties with it. It was then set between two perfect crystals at r²SCAN's lattice, which were held at the offset of that bicrystal's grains, and r²SCAN relaxed the 19 Å between them again, in a slab with about 7 Å or more of each. At 1.15 guests per nm², a learned potential proposed the guest's sites, r²SCAN relaxed 6 of them, and the lowest sound one was taken. Each denser cell starts from that site in a smaller repeat, with no new search, so it needn't be the lowest form at its coverage, and whether it would form wasn't calculated. Every cell was relaxed as a bicrystal with guests at one of its two boundaries, whose grains could part and slide, and then between perfect crystals as the clean one was. The guests are an ordered array, and not a random one. The dilute guest had no moment over 0.1 μB, so no cell has spin.", "tests": "On 15 ordered grain boundaries in 11 conductors, 25 Å of each crystal in the slab changed the resistance by at most 0.5%. Relaxing a region about 10 Å thicker around each of those boundaries changed its resistance by at most 2%. As a second code, SIESTA with TBtrans repeated 200 of our smaller ordered boundaries in PBEsol, on the same structures and by the same formula. Of those, 95 had a guest, and 183 were drawn at random. It gave no result on 2 more. Our DFT code's whole resistance differed from SIESTA's by a median 1.3%, and by at most 20%. In seven null tests, in which the guest was the host's own atom in a shaken supercell, the resistance came within 1.5% of the clean boundary's, and our margin for a real change is twice that. Without the refined run, what the guests add in the main method moved by a median 0.2% of the clean boundary's resistance, and by at most 3%, in 51 cells of 19 cases. A null test at copper's coherent twin was then 3.6% off, so without that run the margin is 7% at a boundary that reflects under a tenth.", "lab_check": "We found no usable measurement of what a known amount of an impurity adds to a boundary's resistance. On elemental metals' clean boundaries this method missed its lab check, as in earlier studies, since real polycrystals resisted up to several times as much.", "the_dilute_site": {"about": "In r²SCAN, PBEsol and RPBE, on r²SCAN's structures, scaled to each method's lattice, at a fixed length and at 0 K. A negative energy favours the boundary over the guest's lowest site in the bulk. In 20 tests, twice the area moved such an energy by about 0.04 eV on average (3 to 6% of the mean size), and by 0.2 eV at most. The lab check above isn't of these energies.", "sort": "in place of Rh", "distance_from_the_boundary's_plane_A": 1.68, "segregation_energy_eV": {"r²SCAN": -0.1, "PBEsol": -0.12, "RPBE": -0.11}}, "by_coverage": [{"guests_per_nm2": 1.15, "guests'_spacing_along_their_rows_and_between_those_A": [9.7, 9.0], "doubts": ["Some of these results are doubtful; see the notes after them."], "results": {"r²SCAN": {"specific_resistance_fOhm_m2": 0.449, "conductance_per_fOhm_m2": 1.121, "perfect_crystal's_ballistic_conductance_per_fOhm_m2": 2.26, "percent_of_channels_reflected": 50.4, "program's_estimate_of_the_k_sum's_error_in_the_conductance_percent": 0.9}, "PBEsol": {"specific_resistance_fOhm_m2": 0.451, "conductance_per_fOhm_m2": 1.115, "perfect_crystal's_ballistic_conductance_per_fOhm_m2": 2.25, "percent_of_channels_reflected": 50.3, "program's_estimate_of_the_k_sum's_error_in_the_conductance_percent": 0.8}, "LAK": {"specific_resistance_fOhm_m2": 0.444, "conductance_per_fOhm_m2": 1.131, "perfect_crystal's_ballistic_conductance_per_fOhm_m2": 2.27, "percent_of_channels_reflected": 50.2, "program's_estimate_of_the_k_sum's_error_in_the_conductance_percent": 0.9}}, "clean_boundary's_specific_resistance_fOhm_m2": {"r²SCAN": 0.404, "PBEsol": 0.407, "LAK": 0.397}, "added_resistance_fOhm_m2": {"r²SCAN": 0.045, "PBEsol": 0.044, "LAK": 0.048}, "added_as_percent_of_the_clean": {"r²SCAN": 11, "PBEsol": 11, "LAK": 12}, "agreement": "All 3 methods with a value have it raise the resistance, by 11% to 12%.", "in_r²SCAN": {"guest's_neighbours_within_1.25_times_its_shortest_bonds_A": {"Rh": [2.64, 2.64, 2.65, 2.65, 2.7, 2.7, 2.7, 2.73, 2.73, 2.79, 2.79, 3.26]}, "widening_over_the_clean_boundary_A": 0.0, "grains'_slide_from_the_start_A": 0.02, "largest_change_in_a_distance_under_3.5_A_from_the_start_A": 0.02, "guest's_Bader_charge_e": 0.48}, "notes_on_the_results": {"doubts": ["In r²SCAN and PBEsol and LAK this cell or the clean one lacks the second, refined self-consistent run, so their difference is less sure."]}}, {"guests_per_nm2": 2.31, "guests'_spacing_along_their_rows_and_between_those_A": [5.4, 8.1], "doubts": ["Some of these results are doubtful; see the notes after them."], "results": {"r²SCAN": {"specific_resistance_fOhm_m2": 0.485, "conductance_per_fOhm_m2": 1.077, "perfect_crystal's_ballistic_conductance_per_fOhm_m2": 2.25, "percent_of_channels_reflected": 52.2, "program's_estimate_of_the_k_sum's_error_in_the_conductance_percent": 0.8}, "PBEsol": {"specific_resistance_fOhm_m2": 0.485, "conductance_per_fOhm_m2": 1.075, "perfect_crystal's_ballistic_conductance_per_fOhm_m2": 2.24, "percent_of_channels_reflected": 52.1, "program's_estimate_of_the_k_sum's_error_in_the_conductance_percent": 0.7}, "LAK": {"specific_resistance_fOhm_m2": 0.479, "conductance_per_fOhm_m2": 1.089, "perfect_crystal's_ballistic_conductance_per_fOhm_m2": 2.28, "percent_of_channels_reflected": 52.2, "program's_estimate_of_the_k_sum's_error_in_the_conductance_percent": 0.8}}, "clean_boundary's_specific_resistance_fOhm_m2": {"r²SCAN": 0.404, "PBEsol": 0.407, "LAK": 0.397}, "added_resistance_fOhm_m2": {"r²SCAN": 0.08, "PBEsol": 0.078, "LAK": 0.082}, "added_as_percent_of_the_clean": {"r²SCAN": 20, "PBEsol": 19, "LAK": 21}, "agreement": "All 3 methods with a value have it raise the resistance, by 19% to 21%.", "in_r²SCAN": {"guest's_neighbours_within_1.25_times_its_shortest_bonds_A": {"Rh": [2.65, 2.65, 2.65, 2.65, 2.69, 2.69, 2.71, 2.72, 2.72, 2.81, 2.81, 3.22]}, "widening_over_the_clean_boundary_A": 0.0, "grains'_slide_from_the_start_A": 0.05, "largest_change_in_a_distance_under_3.5_A_from_the_start_A": 0.06, "guest's_Bader_charge_e": 0.5}, "notes_on_the_results": {"doubts": ["In r²SCAN and PBEsol and LAK this cell or the clean one lacks the second, refined self-consistent run, so their difference is less sure."]}}, {"guests_per_nm2": 4.62, "guests'_spacing_along_their_rows_and_between_those_A": [2.7, 8.1], "doubts": ["Some of these results are doubtful; see the notes after them."], "results": {"r²SCAN": {"specific_resistance_fOhm_m2": 0.581, "conductance_per_fOhm_m2": 0.9767, "perfect_crystal's_ballistic_conductance_per_fOhm_m2": 2.26, "percent_of_channels_reflected": 56.7, "program's_estimate_of_the_k_sum's_error_in_the_conductance_percent": 0.8}, "PBEsol": {"specific_resistance_fOhm_m2": 0.578, "conductance_per_fOhm_m2": 0.9768, "perfect_crystal's_ballistic_conductance_per_fOhm_m2": 2.24, "percent_of_channels_reflected": 56.5, "program's_estimate_of_the_k_sum's_error_in_the_conductance_percent": 0.9}, "LAK": {"specific_resistance_fOhm_m2": 0.577, "conductance_per_fOhm_m2": 0.9838, "perfect_crystal's_ballistic_conductance_per_fOhm_m2": 2.28, "percent_of_channels_reflected": 56.8, "program's_estimate_of_the_k_sum's_error_in_the_conductance_percent": 0.8}}, "clean_boundary's_specific_resistance_fOhm_m2": {"r²SCAN": 0.404, "PBEsol": 0.407, "LAK": 0.397}, "added_resistance_fOhm_m2": {"r²SCAN": 0.177, "PBEsol": 0.171, "LAK": 0.18}, "added_as_percent_of_the_clean": {"r²SCAN": 44, "PBEsol": 42, "LAK": 46}, "agreement": "All 3 methods with a value have it raise the resistance, by 42% to 46%.", "in_r²SCAN": {"guest's_neighbours_within_1.25_times_its_shortest_bonds_A": {"Rh": [2.62, 2.62, 2.64, 2.64, 2.67, 2.7, 2.7, 2.77, 2.77], "Zn": [2.69, 2.69]}, "widening_over_the_clean_boundary_A": -0.02, "grains'_slide_from_the_start_A": 0.06, "largest_change_in_a_distance_under_3.5_A_from_the_start_A": 0.05, "guest's_Bader_charge_e": 0.43}, "notes_on_the_results": {"doubts": ["In r²SCAN and PBEsol and LAK this cell or the clean one lacks the second, refined self-consistent run, so their difference is less sure."]}}], "the_boundary": {"about": "In r²SCAN, for the clean boundary in the periodic bicrystal. A bond joins atoms within 3.24 Å. An atom is disturbed if its neighbours lie, as a root mean square, over a tenth of the shortest bond from their places in either grain.", "lattice_constants_A": [3.801, 3.801, 3.801], "energy_J_m2": 1.179, "excess_volume_A3_per_A2": 0.27, "repeat's_area_A2": 21.7, "the_boundary's_plane_is": "a glide plane", "disturbed_atoms_per_nm2": 36.9, "net_bonds_missing_per_nm2": 27.7, "shortest_distances_A": {"bicrystal": {"Rh–Rh": 2.49}, "bulk": {"Rh–Rh": 2.69}}}, "structure_at_4.62_guests_per_nm2": {"guest's_place_among_the_atoms_between_counted_from_0": 12, "repeat_in_the_plane_A": [[2.6874, 0.0, 0.0], [0.0, 8.0623, 0.0]], "lower_crystal": {"fills_the_heights_below_A": 2.666, "vectors_A": [[-2.6874, 0.0, 0.0], [0.0, -8.0623, 0.0], [1.3437, 2.2395, 0.6334]], "atoms_A": [["Rh", 2.015, 6.059, 6.15]]}, "atoms_between_A": [["Rh", 0.671, 2.918, 2.991], ["Rh", 2.015, 5.162, 3.616], ["Rh", 0.671, 7.401, 4.242], ["Rh", 2.015, 1.575, 4.899], ["Rh", 0.671, 3.826, 5.507], ["Rh", 2.015, 6.069, 6.155], ["Rh", 0.671, 0.238, 6.769], ["Rh", 2.015, 2.486, 7.422], ["Rh", 0.671, 4.728, 8.042], ["Rh", 2.015, 6.962, 8.692], ["Rh", 0.671, 1.107, 9.299], ["Rh", 2.015, 3.378, 9.934], ["Zn", 0.671, 5.561, 10.573], ["Rh", 2.015, 7.89, 11.227], ["Rh", 0.671, 1.991, 11.756], ["Rh", 2.015, 5.964, 12.791], ["Rh", 0.671, 3.827, 13.418], ["Rh", 2.015, 1.479, 13.971], ["Rh", 0.671, 7.356, 14.629], ["Rh", 2.015, 5.11, 15.292], ["Rh", 0.671, 2.863, 15.908], ["Rh", 2.015, 0.628, 16.518], ["Rh", 0.671, 6.461, 17.175], ["Rh", 2.015, 4.205, 17.806], ["Rh", 0.671, 1.971, 18.428], ["Rh", 2.015, 7.804, 19.075], ["Rh", 0.671, 5.558, 19.691], ["Rh", 2.015, 3.316, 20.335], ["Rh", 0.671, 1.078, 20.966], ["Rh", 2.015, 6.895, 21.603]], "upper_crystal": {"fills_the_heights_above_A": 21.917, "vectors_A": [[2.6874, 0.0, 0.0], [0.0, 8.0623, 0.0], [-1.3437, -2.2395, 0.6334]], "atoms_A": [["Rh", 0.671, 1.974, 18.433]]}}, "run_times": ["r²SCAN relaxation between two leads, in our DFT code (52 atoms): 14 s on one H200.", "r²SCAN relaxation of a bicrystal and its third vector, in our DFT code (152 atoms): 21 s on one H100.", "r²SCAN relaxation of a bicrystal and its third vector, in our DFT code, 3 runs (76 to 152 atoms): 35 to 89 s each on 32 vCPUs (AMD EPYC, AMD EPYC 9755, Intel Xeon).", "r²SCAN relaxation between two leads, in our DFT code, 3 runs (52 to 208 atoms): 75 to 262 s each on 32 vCPUs (AMD EPYC, AMD EPYC 9755).", "r²SCAN transmission in our DFT code, 2 runs (78 to 312 atoms): 41 to 388 s each on one H100.", "PBEsol transmission in our DFT code (312 atoms): 334 s on one H100.", "LAK transmission in our DFT code (312 atoms): 434 s on one H100.", "PBEsol transmission in our DFT code, 3 runs (78 to 156 atoms): 564 to 2,558 s each on 32 vCPUs (AMD EPYC, AMD EPYC 9755, Intel Xeon).", "LAK transmission in our DFT code, 3 runs (78 to 156 atoms): 751 to 1,824 s each on 32 vCPUs (AMD EPYC, Intel Xeon).", "r²SCAN transmission in our DFT code, 2 runs (78 to 156 atoms): 956 to 1,702 s each on 32 vCPUs (AMD EPYC, AMD EPYC 9755).", "r²SCAN relaxation of a bicrystal and its third vector, in our DFT code, 2 runs (38 atoms): 23 to 79 s each on 16 vCPUs (AMD EPYC, AMD EPYC 9755)."]}